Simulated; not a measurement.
{"formula": "La3As2O7Cl", "space_group": "P4_2/mnm", "property": "electronic permittivity and Born charges", "method": {"name": "HSE06 perturbation theory, with the ions held, on the structure from r²SCAN", "program": "dft", "known_error": "In our tests of HSE06 on 19 crystals without moments, the electronic permittivity was typically 2% from the measured one, and at worst 35% too low."}, "notes": ["The indices and the reflectance, at normal incidence, hold well below the gap and above the vibrations, and the polarisability is by Clausius and Mossotti's relation. A single permittivity is a mean over directions, and the single index and the reflectance follow from the mean electronic permittivity. The principal indices are listed lowest first, and the birefringence is their spread.", "Tensors have x along a and y in the plane of a and b, and a Born tensor is that of the atom at its site's listed position, with a row for each direction of the field. An element's sites are numbered in the structure's order.", "The remaining notes are on the crystal's structure and ground state.", "The gap in r²SCAN is typically 20 to 30% too narrow, by our tests."], "caution": "Some of these results are doubtful; see the notes after them.", "values": {"electronic_permittivity": 3.45, "refractive_index": 1.86, "principal_refractive_indices": [1.853, 1.853, 1.868], "birefringence": 0.015, "reflectance_below_the_gap": 0.09, "electronic_polarisability_Å3_per_formula_unit": 25.5, "electronic_permittivity_tensor": [[3.43, 0, 0], [0, 3.43, 0], [0, 0, 3.49]], "born_charges_e": [{"site": "La1", "mean": 4.42, "tensor": [[4.6, -1.35, 0], [-1.35, 4.6, 0], [0, 0, 4.06]]}, {"site": "La2", "mean": 3.88, "tensor": [[3.57, 0.29, 0], [0.2, 3.84, 0], [0, 0, 4.22]]}, {"site": "As", "mean": 2.33, "tensor": [[1.89, -0.16, 0], [0.23, 2.53, 0], [0, 0, 2.57]]}, {"site": "O1", "mean": -2.5, "tensor": [[-2.35, 0, 0], [0, -2.35, 0], [0, 0, -2.81]]}, {"site": "O2", "mean": -2.21, "tensor": [[-1.63, -0.12, 0], [-0.86, -3.3, 0], [0, 0, -1.69]]}, {"site": "O3", "mean": -2.14, "tensor": [[-2.17, -0.16, 0.68], [0.07, -1.7, 0.25], [0.64, 0.6, -2.56]]}, {"site": "Cl", "mean": -1.35, "tensor": [[-1.42, -0.68, 0], [-0.68, -1.42, 0], [0, 0, -1.2]]}]}, "structure": {"cell": {"a": 13.055, "c": 5.583}, "sites": [["La", "4f", 0.2326, 0.2326, 0], ["La", "8i", 0.051, 0.6369, 0], ["As", "8i", 0.2894, 0.5213, 0], ["O", "4d", 0, 0.5, 0.25], ["O", "8i", 0.2079, 0.4142, 0], ["O", "16k", 0.0862, 0.2769, 0.2633], ["Cl", "4g", 0.1674, 0.8326, 0]], "relaxed_in": "r²SCAN", "starting_structure": "a calculated one from the Materials Project"}, "ground_state": {"method": "r²SCAN", "program": "dft", "energy_above_hull_meV_per_atom": 0, "magnetic_order": "none"}, "notes_on_the_results": {"notes": ["The structure's stability wasn't tested in HSE06. In r²SCAN a vibration at Γ is imaginary, at 47i cm⁻¹."]}, "run_times": {"this_property": ["HSE06 single point (52 atoms, 4 k-points): 52 s on 16 vCPUs (Intel Xeon).", "HSE06 DFPT permittivity and Born charges with their ground state (52 atoms, 4 k-points, further k-points of its own for the field's response): 4.8 min on 32 vCPUs (Intel Xeon).", "Together these used 2.8 vCPU-hours."]}}